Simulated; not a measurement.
{"material": "amorphous Al₇₇La₂₃ oxide", "family": "amorphous high-κ oxides", "design": {"base": "Al", "second": "La", "second_percent": 23, "third": null, "third_percent": 0, "fourth": null, "fourth_percent": 0, "nitrogen": 0}, "nominal_atomic_percent": {"Al": 30.8, "La": 9.2, "O": 60.0}, "method": "One cell of this glass, which learned potentials quenched from the melt and DFT then relaxed. One cell's values scatter about the glass's. Springs kept the hot anions from pairing. So fast a quench leaves more disorder than a real glass has, and the composition may really crystallise or unmix. VASP then calculated the cells in r²SCAN+rVV10 at one k-point, without spin. A cell counts as relaxed if no force is over 0.15 eV/Å. A learned potential proposes how the ions follow a strain or a field, and directions in which it slides are pinned. That can leave one cell's modulus a fifth too high. The moduli are Voigt's averages, an upper bound. Neighbours are counted within 1.32 times the cation's usual distance to its three nearest anions, and their means are over the cations. The mean bond length averages each kind of bond's median. The formation energy is from the elements' crystals and molecules, whose runs had their own cutoff and k-meshes, with no correction. The electrons' responses are plain r²SCAN's. The spectrum is of independent electrons on a finer mesh, with the empty bands raised by HSE06's shift. Tauc's line is fitted where α is 30,000 to 200,000 per cm, and no gap is given where it ends well below the cells' lowest transitions. The index is at 633 nm, from ε∞ in a finite field, with that spectrum's dispersion.", "check_against_measurements": {"summary": "Against measurements on dense films and bulk glasses of oxides and oxynitrides, this method's mean error, and its root-mean-square error in a change, were: density 1% low and 5% (45 cases); Young's modulus 18% low and 21% (29 cases); index 1% high and 3% (34 cases); dielectric constant κ 3% low and 37% (76 cases); Tauc gap 13% low and 23% (31 cases, and 1 with no value). Over amorphous materials of all sorts, they were 1% high and 2% for 50 bond lengths, and 1% high and 13% for 53 coordination numbers. No formation energy or thermal conductivity was compared.", "properties": {"density": {"bar": "met", "least_change_taken_as_resolved": "12%"}, "Young's modulus": {"bar": "missed, with an error in a change of 21% (23% among films), against a bar of 11% and 64% for predicting no change", "least_change_taken_as_resolved": "26%"}, "refractive index": {"bar": "missed, with an error in a change of 4.1% among films, against a bar of 3.5% and 19% for predicting no change", "least_change_taken_as_resolved": "7%"}, "dielectric constant κ": {"bar": "missed, with an error in a change of 37% (45% among films), against a bar of 15% and 90% for predicting no change", "least_change_taken_as_resolved": "57%"}, "Tauc gap": {"bar": "missed, with an error in a change of 23%, against a bar of 9% and 39% for predicting no change", "least_change_taken_as_resolved": "26%"}, "mean bond length": {"bar": "missed, with an error in a change of 2.7% among films, against a bar of 2% and 22% for predicting no change", "least_change_taken_as_resolved": "4%"}, "mean coordination number": {"bar": "missed, with an error in a change of 13% (15% among films), against a bar of 10% and 69% for predicting no change", "least_change_taken_as_resolved": "17%"}}}, "atoms_in_the_cell": {"Al": 31, "La": 9, "O": 60}, "density_g_per_cm3": 4.008, "youngs_modulus_gpa": 100.876, "mean_coordination": 5.0, "mean_bond_length_angstrom": 2.026, "formation_energy_ev_per_atom": -3.362, "bulk_modulus_gpa": 72.995, "shear_modulus_gpa": 39.725, "failures": [], "structure_from_the_learned_potential": {"cubic_cell_side_angstrom": 10.835, "positions_angstrom": {"Al": [[7.231, 5.538, 2.74], [2.875, 3.197, 4.647], [10.42, 0.542, 1.929], [5.862, 7.992, 0.686], [2.96, 8.977, 5.526], [5.174, 5.272, 0.912], [3.633, 7.84, 8.434], [2.24, 1.822, 2.059], [8.571, 5.814, 8.123], [10.164, 10.592, 9.388], [0.549, 7.469, 9.337], [6.813, 8.42, 3.162], [5.873, 5.332, 9.229], [5.501, 0.039, 6.903], [9.407, 8.123, 4.094], [2.349, 3.645, 7.764], [5.064, 2.837, 2.362], [8.565, 5.475, 5.108], [0.046, 9.163, 6.702], [3.063, 5.997, 5.772], [0.528, 2.41, 10.049], [3.127, 3.881, 10.776], [8.098, 3.016, 9.207], [7.486, 8.999, 8.798], [5.108, 2.635, 9.007], [0.739, 5.753, 4.079], [10.82, 2.751, 3.899], [1.394, 8.553, 2.873], [0.517, 6.121, 6.721], [10.214, 3.365, 7.24], [2.906, 7.038, 0.348]], "La": [[4.758, 10.695, 3.521], [10.112, 4.617, 0.86], [7.152, 0.321, 0.428], [2.323, 9.974, 0.092], [9.483, 8.213, 0.871], [6.02, 3.526, 5.805], [8.878, 0.709, 5.885], [2.348, 0.583, 7.522], [6.127, 7.355, 6.314]], "O": [[7.696, 5.375, 6.607], [5.933, 4.36, 2.159], [0.041, 4.358, 3.118], [0.698, 1.776, 1.205], [3.573, 7.686, 6.589], [8.037, 7.002, 4.383], [7.722, 4.797, 9.299], [1.528, 9.75, 6.068], [8.665, 2.601, 7.58], [0.227, 7.634, 7.609], [10.357, 6.484, 10.322], [2.335, 4.854, 4.434], [1.523, 6.903, 5.353], [4.167, 8.235, 0.228], [6.237, 9.444, 7.632], [6.015, 8.942, 4.593], [2.079, 5.282, 7.207], [7.165, 8.764, 10.542], [7.675, 4.415, 4.072], [10.409, 2.75, 5.61], [6.61, 0.974, 5.847], [3.5, 2.914, 1.424], [0.124, 9.063, 9.939], [2.288, 7.102, 9.5], [5.994, 1.421, 2.117], [1.721, 2.216, 3.719], [2.934, 2.786, 6.347], [6.001, 9.427, 1.881], [10.174, 5.094, 7.756], [3.099, 0.327, 1.885], [1.362, 3.88, 10.648], [8.117, 7.492, 8.168], [9.454, 0.003, 0.551], [1.709, 7.831, 1.292], [0.797, 2.844, 8.168], [4.056, 10.392, 5.915], [6.694, 2.13, 9.772], [5.019, 6.72, 8.462], [8.428, 10.456, 9.022], [10.271, 5.655, 5.334], [0.042, 7.378, 3.308], [5.596, 3.994, 7.974], [4.438, 2.682, 4.011], [0.454, 9.902, 2.28], [10.502, 10.644, 7.569], [6.149, 6.957, 2.368], [4.745, 5.486, 5.558], [8.485, 8.991, 2.871], [9.647, 9.134, 5.473], [3.134, 9.53, 8.717], [0.881, 0.718, 9.676], [3.26, 2.984, 9.146], [3.412, 5.485, 0.869], [2.861, 8.853, 3.784], [4.982, 4.104, 10.388], [4.783, 1.166, 8.044], [9.799, 1.412, 3.341], [9.597, 2.8, 10.163], [6.073, 6.344, 10.767], [8.587, 6.0, 1.74]]}}, "structure_relaxed_by_dft": {"cubic_cell_side_angstrom": 10.807, "positions_angstrom": {"Al": [[7.233, 5.496, 2.789], [2.872, 3.183, 4.642], [10.401, 0.552, 1.905], [5.838, 7.999, 0.621], [2.946, 8.944, 5.51], [5.208, 5.355, 0.987], [3.623, 7.819, 8.423], [2.251, 1.821, 2.058], [8.574, 5.814, 8.131], [10.127, 10.585, 9.363], [0.54, 7.45, 9.29], [6.744, 8.331, 3.133], [5.869, 5.325, 9.23], [5.465, 0.036, 6.911], [9.344, 8.057, 4.076], [2.361, 3.647, 7.769], [5.074, 2.827, 2.357], [8.548, 5.411, 5.122], [0.025, 9.138, 6.663], [3.066, 5.978, 5.746], [0.555, 2.412, 10.038], [3.142, 3.918, 10.787], [8.074, 3.005, 9.181], [7.477, 8.999, 8.762], [5.089, 2.648, 9.011], [0.74, 5.743, 4.053], [10.786, 2.752, 3.882], [1.389, 8.546, 2.871], [0.53, 6.105, 6.693], [10.197, 3.348, 7.23], [2.886, 7.029, 0.343]], "La": [[4.762, 10.666, 3.538], [10.059, 4.609, 0.835], [7.141, 0.337, 0.434], [2.302, 9.961, 0.082], [9.485, 8.188, 0.88], [6.003, 3.487, 5.816], [8.843, 0.706, 5.86], [2.303, 0.583, 7.486], [6.11, 7.32, 6.313]], "O": [[7.688, 5.358, 6.621], [5.97, 4.318, 2.146], [0.031, 4.354, 3.096], [0.725, 1.763, 1.177], [3.566, 7.662, 6.574], [7.972, 6.902, 4.326], [7.724, 4.783, 9.294], [1.501, 9.728, 6.012], [8.631, 2.602, 7.547], [0.23, 7.619, 7.567], [10.307, 6.463, 10.261], [2.323, 4.831, 4.419], [1.534, 6.894, 5.32], [4.146, 8.222, 0.154], [6.189, 9.408, 7.632], [5.976, 8.874, 4.575], [2.085, 5.27, 7.181], [7.16, 8.779, 10.502], [7.674, 4.33, 4.098], [10.388, 2.753, 5.594], [6.572, 0.95, 5.831], [3.509, 2.907, 1.431], [0.109, 9.044, 9.889], [2.269, 7.071, 9.468], [6.011, 1.406, 2.13], [1.71, 2.208, 3.712], [2.945, 2.785, 6.346], [5.952, 9.361, 1.867], [10.163, 5.079, 7.731], [3.11, 0.325, 1.881], [1.371, 3.901, 10.637], [8.109, 7.49, 8.145], [9.451, 0.01, 0.515], [1.685, 7.836, 1.274], [0.808, 2.837, 8.156], [4.032, 10.368, 5.911], [6.67, 2.142, 9.782], [4.998, 6.69, 8.44], [8.396, 10.47, 8.963], [10.245, 5.664, 5.311], [0.031, 7.366, 3.289], [5.591, 3.991, 7.974], [4.433, 2.658, 4.002], [0.438, 9.881, 2.275], [10.474, 10.623, 7.536], [6.065, 6.857, 2.341], [4.743, 5.457, 5.524], [8.416, 8.919, 2.853], [9.574, 9.079, 5.456], [3.101, 9.507, 8.672], [0.889, 0.721, 9.633], [3.256, 2.991, 9.162], [3.427, 5.513, 0.926], [2.869, 8.831, 3.764], [4.976, 4.15, 10.397], [4.77, 1.172, 8.054], [9.769, 1.422, 3.306], [9.578, 2.769, 10.128], [6.099, 6.363, 10.719], [8.561, 5.991, 1.754]]}}, "run_times": ["melt and quench on the learned potential PET-MAD-S 1.6, 6 runs (100 atoms): 6,902 to 7,239 s each on 4 vCPUs (AMD EPYC).", "r²SCAN+rVV10 relaxation in VASP, 6 runs (100 atoms): 236 to 939 s each on 16 vCPUs (AMD EPYC, Intel Xeon).", "r²SCAN response to a field in VASP, 4 runs (100 atoms): 1,166 to 2,790 s each on 16 vCPUs (AMD EPYC, Intel Xeon).", "r²SCAN+rVV10 force constants in VASP, 4 runs (100 atoms): 742 to 1,146 s each on 16 vCPUs (AMD EPYC, Intel Xeon).", "r²SCAN+rVV10 elastic constants in VASP, 5 runs (100 atoms): 1,005 to 1,650 s each on 16 vCPUs (AMD EPYC, Intel Xeon).", "HSE06 levels in VASP, 4 runs (100 atoms): 124 to 344 s each on 16 vCPUs (AMD EPYC, Intel Xeon).", "r²SCAN optical spectrum in VASP, 4 runs (100 atoms): 496 to 924 s each on 16 vCPUs (AMD EPYC).", "r²SCAN+rVV10 elastic constants in VASP, with no result: 928 s on 16 vCPUs (Intel Xeon)."]}